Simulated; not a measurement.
{"formula": "Al5Sb3Se3", "space_group": "Pmm2", "property": "second-order optical susceptibility", "method": {"name": "r²SCAN perturbation theory to third order, for the electrons at low frequency with the ions held, on the structure from r²SCAN+rVV10", "program": "The DFT code, with our own scripts for the figures over directions", "known_error": "In our tests on CdTe, ZnGeP₂, GaAs and ZnO, whose gaps in r²SCAN are under 1.5 eV, the largest entries were 1.2, 1.2, 1.35 and 3.2 times those measured with infrared light (ZnO's by Zu et al., arXiv:2304.14532), and a smaller entry was far rougher."}, "notes": ["The response has local fields but no excitons, and keeps r²SCAN's own gap, which is about 1.1 eV on its k-mesh, though a mesh can miss the band edges.", "d is half of χ⁽²⁾, in Voigt's notation with x, y and z along a, b and c. Symmetry, and Kleinman's at low frequency, gives the entries that aren't listed, and all change sign in the inverted crystal.", "A powder's d is Kurtz and Perry's root mean square over orientations, which ignores phase matching. The largest d is a size, without its sign.", "A direction in square brackets is a lattice vector's.", "The values leave out spin–orbit coupling.", "The remaining notes are on the crystal's structure and ground state.", "Without spin–orbit coupling, a narrow gap in r²SCAN+rVV10 of a compound of Sb, Te, Hg or Tl can be too wide as well as too narrow."], "structure": {"cell": {"a": 4.148, "b": 12.417, "c": 5.975}, "sites": [["Al", "1a", 0, 0, 0], ["Al", "2g", 0, 0.3501, 0.0463], ["Al", "2h", 0.5, 0.1816, 0.5038], ["Sb", "1c", 0.5, 0, 0.2687], ["Sb", "2g", 0, 0.1823, 0.7712], ["Se", "1b", 0, 0.5, 0.8143], ["Se", "2h", 0.5, 0.3457, 0.284]], "relaxed_in": "r²SCAN+rVV10", "starting_structure": "a calculated one from the Alexandria database"}, "values": {"powder_d_pm_per_V": 23.3, "largest_d_with_pump_and_harmonic_polarised_alike_pm_per_V": 34.0, "light_polarised_for_that_d": "along [201]", "d_pm_per_V": {"d31": 28.3, "d32": -26.3, "d33": 6.45}, "refractive_indices_for_light_polarised": {"along a": 2.754, "along b": 2.672, "along c": 2.731}, "miller_ratio_pm_per_V": 0.089}, "ground_state": {"method": "r²SCAN+rVV10", "program": "dft", "energy_above_hull_meV_per_atom": 48, "magnetic_order": "none"}, "notes_on_the_results": {"notes": ["Miller's ratio is the powder's d over the cube of the mean linear susceptibility. The run bounds its own numerical error at 0.14 pm/V in an entry of d."]}, "run_times": {"this_property": ["r²SCAN DFPT Raman tensors and χ⁽²⁾ with their ground state (11 atoms, 48 k-points, 364-point k-mesh for the density and further k-points of its own for the field's response): 8.2 min on 16 vCPUs (Intel Xeon)."]}}